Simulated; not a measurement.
{"formula": "ThRh", "space_group": "Cmcm", "property": "electron–phonon coupling and superconductivity", "method": {"name": "Harmonic phonons and their coupling to the electrons by linear response in r²SCAN, without spin–orbit coupling, and then the isotropic Eliashberg equations, with an assumed μ* of 0.13, the conventional value (arXiv:cond-mat/9604124), which we take at the phonons' root mean square energy", "program": "dft", "known_error": "In our tests on 39 superconductors it gave 0.3 to 5.5 times the measured transition temperature, and typically 1.3 times, on 20 its λ was typically 1.5 times the value inferred from experiment, and a few metals that hardly superconduct, or don't, got transitions of up to 12 K."}, "notes": ["The mesh of phonons stands for a supercell 12 Å wide. The electrons' smearing of 0.4 eV, with which the phonons were calculated, can hide a weak charge-density wave. For the sums over the Fermi surface, the phonons and their coupling were interpolated onto a much denser mesh.", "The anisotropic transition temperature is from equations that let the gap vary over the Fermi surface, and follow the density of states away from the Fermi level.", "Spin–orbit coupling is left out, which may matter with Th.", "A transition temperature of zero means that none was found down to 0.1 K."], "caution": "Some of these results are doubtful; see the notes after them.", "values": {"electron_phonon_coupling_lambda": 0.37, "lambda_by_the_element_that_moves": {"Th": 0.23, "Rh": 0.14}, "three_lowest_branches_share_of_lambda_percent": 52, "most_strongly_coupled_share_of_the_zone_that_gives_half_of_lambda_percent": 43, "superconducting_temperature_K": 0.0, "superconducting_temperature_at_other_mu_star_K": {"0.10": 0.24, "0.16": 0}, "superconducting_temperature_anisotropic_K": 0.1, "sommerfeld_coefficient_with_phonon_enhancement_mJ_per_K2_per_mol_of_formula_units": 3.9, "states_of_both_spins_at_fermi_level_per_eV_per_atom": 0.61, "plasma_energy_eV": 5.5, "root_mean_square_fermi_speed_1e6_m_per_s": 0.66, "coupling_weighted_logarithmic_mean_phonon_energy_meV": 8.9, "coupling_weighted_root_mean_square_phonon_energy_meV": 11, "lambda_times_mean_square_phonon_energy_meV2": 41, "phonon_energy_below_which_half_of_lambda_lies_meV": 9.4, "highest_phonon_energy_meV": 19}, "measured": ["Measured: superconducting temperature 0.36 K (B_f)."], "structure": {"cell": {"a": 3.89, "b": 11.587, "c": 4.117}, "sites": [["Th", "4c", 0, 0.1353, 0.25], ["Rh", "4c", 0, 0.4013, 0.25]], "relaxed_in": "r²SCAN", "starting_structure": "a calculated one from the Materials Project"}, "ground_state": {"method": "r²SCAN", "program": "dft", "energy_above_hull_meV_per_atom": 0, "magnetic_order": "none"}, "notes_on_the_results": {"notes": ["With an eighth of the points on the mesh for the Fermi surface, λ comes out within 1%. The full mesh's density of states is within 3% of the converged one. The phonons' own mesh wasn't refined. At q = (0, 1, 0), q = (0, 1, 0.5), q = (0.5, 0.5, 0) and q = (0.5, 0.5, 0.5) in the reciprocal axes of the cell that is given, where a distortion would double the primitive cell, the phonons are merely interpolated, so an instability there could be missed.", "The remaining notes are on the crystal's structure and ground state.", "Learned potentials relaxed some other structures of this formula and put them higher, and DFT didn't calculate them, so one may still be lower."]}, "run_times": {"this_property": ["r²SCAN single point (4 atoms, 120 k-points): 7 s on 4 vCPUs (AMD EPYC).", "r²SCAN relaxation (4 atoms, 400 k-points, 5 steps): 19 s on 4 vCPUs (AMD EPYC).", "r²SCAN relaxation (4 atoms, 2,112 k-points, 5 steps): 18 s on 16 vCPUs (AMD EPYC).", "r²SCAN DFPT electron–phonon coupling with its ground state, Boltzmann resistivity and Eliashberg equations (4 atoms, 324 k-points, 12-point q-mesh, 12,000-point fine k- and q-mesh): 61 min on 16 vCPUs (AMD EPYC).", "Together these used 16 vCPU-hours."]}}